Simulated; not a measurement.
{"formula": "Rb4TlI5", "space_group": "Immm", "property": "effective masses", "method": {"name": "r²SCAN+rVV10 without spin–orbit coupling or phonons, as the bare bands' conductivity masses, averaged over each edge's carriers at 300 K", "program": "The DFT code and BoltzTraP2 26.3.1", "known_error": "Without spin–orbit coupling, masses in compounds of Tl, Pb, Bi, Po or At can be far off, and in our tests on two lead chalcogenides were about four times the measured ones or more."}, "notes": ["A carrier's mass is the harmonic mean over directions.", "The distance to the next band is the least at one k-point, among the states within 0.1 eV of the edge.", "Spin–orbit coupling on its heavy atoms can change the masses markedly.", "Values are capped at 50 mₑ. A heavier mass is only rough, and the interpolation's noise can make it far too light.", "Coordinates of k are in the reciprocal axes of the conventional cell.", "The remaining notes are on the crystal's structure and ground state.", "Without spin–orbit coupling, the gap in r²SCAN+rVV10 of a halide of Tl or Pb is typically about 10% too narrow.", "With spin–orbit coupling a gap in r²SCAN+rVV10 is usually too narrow, so it needn't be nearer the real one than the gap without."], "values": {"electron_mass_mₑ": 0.52, "electron_masses_by_direction_mₑ": {"along b": 0.19, "along a": 2.6, "along c": "over 50"}, "electron_density_of_states_mass_mₑ": 2.2, "effective_density_of_conduction_states_at_300_K_per_cm3": 8.1e+19, "conduction_bottom_at": "zone-boundary point k = (0.5, 0.5, 0)", "distance_to_the_next_conduction_band_eV": 0.0, "hole_mass_mₑ": 1.2, "hole_masses_by_direction_mₑ": {"along b": 0.43, "along a": 7.8, "along c": "over 50"}, "hole_density_of_states_mass_mₑ": 4.4, "effective_density_of_valence_states_at_300_K_per_cm3": 2.3e+20, "valence_top_at": "near k = (0.25, 0.5, 0.47)", "distance_to_the_next_valence_band_eV": 0.56}, "structure": {"cell": {"a": 5.112, "b": 7.228, "c": 25.582}, "sites": [["Rb", "4i", 0, 0, 0.1974], ["Rb", "4i", 0, 0, 0.4007], ["Tl", "2a", 0, 0, 0], ["I", "2d", 0.5, 0, 0.5], ["I", "4j", 0.5, 0, 0.0951], ["I", "4j", 0.5, 0, 0.299]], "relaxed_in": "r²SCAN+rVV10", "starting_structure": "a calculated one from the Alexandria database"}, "ground_state": {"method": "r²SCAN+rVV10", "program": "dft", "energy_above_hull_meV_per_atom": 7, "magnetic_order": "none"}, "notes_on_the_results": {"notes": ["Electrons, whose edge lies at the zone-boundary point k = (0.5, 0.5, 0): 0.19 mₑ along b, 2.61 along a and 110 along c, with a harmonic mean of 0.52. Their density-of-states mass, with all bands and valleys, is 2.19 mₑ. At the edge's own wavevector, the next band lies 0.64 eV higher. Among the states within 0.1 eV of the edge, that vertical distance falls to zero.", "Holes, whose edge lies at a point near k = (0.25, 0.5, 0.47): 0.43 mₑ along b, 7.77 along a and 7300 along c, with a harmonic mean of 1.22. Their density-of-states mass, with all bands and valleys, is 4.43 mₑ. At the edge's own wavevector, the next band lies 0.71 eV lower. Among the states within 0.1 eV of the edge, that vertical distance falls to about 0.56 eV."]}, "run_times": {"this_property": ["r²SCAN+rVV10 single point with band energies, 6 runs (10 atoms, 25 k-points): from 8 s (bands at 32 k-points) to 40 s (bands at 320 k-points) on 16 vCPUs (Intel Xeon), summing to 2.5 min.", "r²SCAN+rVV10 single point with band energies (10 atoms, 25 k-points, bands at 1 k-point): 15 s on 4 vCPUs (Intel Xeon).", "BoltzTraP2, band interpolation and Boltzmann transport (10 atoms, 3 bands, 638 irreducible k-points): 12 s on 4 vCPUs (AMD EPYC).", "Together these used 43 vCPU-minutes."]}}